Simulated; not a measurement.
{"formula": "Sr2Ru2GeN", "space_group": "Immm", "property": "electric field gradients and quadrupole couplings", "method": {"name": "r²SCAN", "program": "dft", "known_error": "In our tests on 74 crystals, 83 quadrupole couplings of various elements lay typically 10% from the measured ones, and within 25% four times in five, though small ones can be far off."}, "notes": ["The gradients are for atoms at rest. Vzz is the tensor's principal value of largest size. A coupling is the size of eQVzz/h, for the isotope's tabulated quadrupole moment Q (Stone, IAEA, INDC(NDS)-0833, 2021)."], "caution": "Some of these results are doubtful; see the notes after them.", "structure": {"cell": {"a": 3.991, "b": 6.6, "c": 9.573}, "sites": [["Sr", "4i", 0, 0, 0.3076], ["Ru", "4g", 0, 0.2163, 0], ["Ge", "2b", 0, 0.5, 0.5], ["N", "2d", 0.5, 0, 0.5]], "relaxed_in": "r²SCAN", "starting_structure": "a calculated one, made by putting other elements into a structure from the Materials Project or the Crystallography Open Database and relaxing it with the learned potential PET-OMat"}, "values": {"sites": {"Sr": {"Vzz_1e21_V_per_m2": -5.81, "asymmetry": 0.11, "isotope": "87Sr", "quadrupole_coupling_size_MHz": 42.8, "highest_NQR_line_MHz": 7.13}, "Ru": {"Vzz_1e21_V_per_m2": -14.5, "asymmetry": 0.5, "isotope": "101Ru", "quadrupole_coupling_size_MHz": 161, "highest_NQR_line_MHz": 46.4}, "Ge": {"Vzz_1e21_V_per_m2": 16.6, "asymmetry": 0.88, "isotope": "73Ge", "quadrupole_coupling_size_MHz": 78.7, "highest_NQR_line_MHz": 12.3}, "N": {"Vzz_1e21_V_per_m2": -4.39, "asymmetry": 0.29, "Vzz_axis": "along b (towards a neighbouring Ru)", "isotope": "14N", "quadrupole_coupling_size_MHz": 2.17, "highest_NQR_line_MHz": 1.79}}}, "ground_state": {"method": "r²SCAN", "program": "dft", "energy_above_hull_meV_per_atom": 39, "magnetic_order": "none"}, "notes_on_the_results": {"notes": ["By Löwdin's projections, N's p orbital along the axis of Vzz holds 1.40 electrons, and the two across it 1.31 each on average. These counts move charge from anions to cations, so they compare only between sites with like neighbours, and to about 0.03 electron. In our tests an imbalance of under 0.2 electron followed the gradient poorly.", "At Sr, Ru and Ge, a coarser mesh of k-points may change the gradient by up to a quarter, or by 0.04 × 10²¹ V/m² where it is small.", "Where the asymmetry is near 1, Vzz's sign and axis say little."]}, "run_times": {"this_property": ["r²SCAN single point with electric field gradients, 2 runs (6 atoms): 11 s (1,600 k-points) and 19 s (3,600 k-points) on 16 vCPUs (AMD EPYC).", "r²SCAN single point (6 atoms, 720 k-points): 21 s on 4 vCPUs (AMD EPYC).", "Together these used 9.4 vCPU-minutes."]}}